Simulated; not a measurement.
{"formula": "Eu5Zr3S12", "space_group": "P-62m", "property": "magnetic ordering temperature, exchange couplings and magnons", "method": {"name": "r²SCAN+U (U = 5.4 eV on Eu) linear response, with a classical Monte Carlo", "program": "The DFT code and UppASD 6.0.2"}, "notes": ["These values belong to the calculated collinear order, which may well not be the real one, and another order would have others.", "The spins are turned slightly, with all the electrons free to relax, and the energy is mapped on E = −Σ J e·e over pairs of unit vectors, so a positive J favours parallel spins.", "The Curie–Weiss temperature is much rougher than an ordering temperature, and can have the wrong sign where couplings compete.", "A coupling's neighbours are the number of such pairs that an atom of its first site has, on average.", "An element's sites are numbered as they come in the structure.", "The remaining notes are on the crystal's structure and ground state.", "r²SCAN can make the volume of a compound of divalent Eu 5% too small.", "r²SCAN can choose the wrong magnetic order in a metal."], "caution": "Some of these results are doubtful; see the notes after them.", "structure": {"cell": {"a": 11.714, "c": 3.915}, "sites": [["Eu", "2c", "1/3", "2/3", 0], ["Eu", "3f", 0.2866, 0, 0], ["Zr", "3g", 0.6745, 0, 0.5], ["S", "3f", 0.5327, 0, 0], ["S", "3f", 0.8221, 0, 0], ["S", "6k", 0.196, 0.4477, 0.5]], "relaxed_in": "r²SCAN", "starting_structure": "a calculated one from the Materials Project"}, "values": {"curie_temperature_K": 38, "mean_field_temperature_K": 55, "curie_weiss_temperature_K": 54, "model_keeps_the_order": true, "magnon_bandwidth_meV": 8.0, "mean_spins_with_what_they_induce_μB": {"Eu1": 6.84, "Eu2": 6.44}, "chief_couplings": [{"pair": "Eu1–Eu1", "distance_Å": 3.91, "neighbours": 2, "J_meV": 1.73}, {"pair": "Eu1–Eu1", "distance_Å": 6.76, "neighbours": 3, "J_meV": 0.67}, {"pair": "Eu1–Eu1", "distance_Å": 7.82, "neighbours": 6, "J_meV": 0.22}, {"pair": "Eu1–Eu1", "distance_Å": 7.82, "neighbours": 2, "J_meV": 0.03}, {"pair": "Eu2–Eu2", "distance_Å": 3.91, "neighbours": 2, "J_meV": 2.76}, {"pair": "Eu2–Eu2", "distance_Å": 5.81, "neighbours": 2, "J_meV": -0.57}, {"pair": "Eu1–Eu2", "distance_Å": 4.21, "neighbours": 3, "J_meV": 3.08}]}, "ground_state": {"method": "r²SCAN", "program": "dft", "energy_above_hull_meV_per_atom": 0, "magnetic_order": "ferromagnetic", "kind_of_order_is_decided_in_this_method": false}, "notes_on_the_results": {"notes": ["Europium's couplings are weak, so they can be sensitive to the PAW data, to the U, and to the orbitals on which that acts, which here are orthogonalised pseudo-atomic ones.", "In this calculation it is a metal.", "All of one atom's couplings add up to: Eu1 +17.2, Eu2 +11.5 meV. The model fades them out between 12 and 24 Å, and each sum is of the faded ones, though the chief couplings are given whole.", "In the model this order is stable against every small turn, so no spiral, canting or other order lies lower.", "The magnons are from linear spin-wave theory without anisotropy, and the stiffness D of ħω = Dq² is 13 meV Å², the geometric mean of three principal values that run from 11 to 16. That is an exchange stiffness A of 0.36 pJ/m. But the long waves depend too much on distant couplings for that to be given as a value. The higher magnons would be broadened by the electrons' spin flips.", "The response is on a k-mesh of 325 points, with a smearing of 0.1 eV. The DFT code warned that another state, with a gap, may lie lower.", "A metal's distant couplings converge slowly. In our test on 142 metals of up to 16 atoms, by the force theorem, a k-mesh 1.5 times as fine, with the couplings faded out by 36 Å, changed the mean-field temperature by a median 1%. It changed those stiffnesses and magnon speeds that we would give as values by a median 3%, and one in ten by over 14%, and it reversed the order's stability against small turns in 9 of the metals.", "The remaining notes are on the crystal's structure and ground state.", "The magnetic order is undecided, since the lowest states are too close to rank with confidence.", "A non-collinear magnetic order, of which none was calculated, is likely to be lower.", "r²SCAN puts europium's filled 4f states too high, which often closes a gap, and then makes its magnetic order unreliable. In that functional the crystal's electrons nearly fill whole bands, so the real one may well be a semiconductor."]}, "run_times": {"this_property": ["r²SCAN+U single point (20 atoms, 63 k-points, spin-polarised, light settings): 44 s on 4 vCPUs (AMD EPYC).", "r²SCAN+U single point with exchange couplings (20 atoms, 325 k-points, spin-polarised): 27 min on 16 vCPUs (Intel Xeon).", "UppASD, classical Heisenberg Monte Carlo temperature scan with the model's ground state and spin waves (5 spins and 1,539 couplings per cell, supercells of some thousands of spins): 3.1 min on 2 vCPUs (AMD EPYC).", "Together these used 7.4 vCPU-hours."]}}